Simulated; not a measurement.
{"formula": "Y2CuGe2O8", "space_group": "Cm", "property": "magnetic ground state among collinear orders", "method": {"name": "r²SCAN+U (U = 3 eV on Cu)", "program": "dft", "known_error": "It can choose the wrong order, or give one to a crystal that really has none, and on three antiferromagnets of divalent Cu in our tests, r²SCAN with a U made the strongest coupling 1.3 to 1.9 times the measured one. Its competing phases and elements may have used one too. Put on one zero, their energies agreed within 0.13 meV per atom in nine of ten, but about one magnetic run in fifty ended in another state."}, "notes": ["The moments are spins alone, and a site's is that within a sphere whose radius is about 0.4 of its atom's shortest bond.", "A label such as O5 counts that element's sites, in the structure's order.", "In our tests on ten oxides and oxychlorides of divalent Cu, the gap in r²SCAN with a U missed measured ones by 0.4 eV on average, and was from 1.0 too narrow to 0.4 too wide."], "caution": "Some of these results are doubtful; see the notes after them.", "values": {"magnetic_order": "antiferromagnetic", "kind_of_order_is_decided_in_this_method": true, "net_moment_μB_per_formula_unit": 0.0, "site_moments_μB": {"Cu": [0.68, -0.68], "O5": [0.06, -0.06], "O6": [0.07, -0.07], "O8": [0.06, -0.06], "O9": [0.08, -0.08]}, "list_of_orders": [{"order": "the ground state's order (spins opposed in all of the Cu–Cu pairs at 4.92 Å, none at 4.97 Å, all at 5.10 Å and all at 6.22 Å)", "energy_meV_per_magnetic_atom": -2.3}, {"order": "spins opposed in half of the Cu–Cu pairs at 4.92 Å, half at 4.97 Å, all at 5.10 Å and all at 6.22 Å", "energy_meV_per_magnetic_atom": -2.3}, {"order": "spins opposed in none of the Cu–Cu pairs at 4.92 Å, none at 4.97 Å, none at 5.10 Å and all at 6.22 Å", "energy_meV_per_magnetic_atom": -2.3}, {"order": "spins opposed in none of the Cu–Cu pairs at 4.92 Å, all at 4.97 Å, all at 5.10 Å and all at 6.22 Å", "energy_meV_per_magnetic_atom": -2.2}, {"order": "parallel spins", "energy_meV_per_magnetic_atom": 0}]}, "structure": {"cell": {"a": 9.49, "b": 15.013, "c": 5.099, "beta": 121.7}, "sites": [["Y", "4b", 0, 0.1191, 0], ["Y", "4b", 0.0027, 0.38, 0.4882], ["Cu", "4b", 0.2081, 0.2927, 0.1859], ["Ge", "2a", 0.245, 0, 0.7842], ["Ge", "2a", 0.741, 0, 0.1908], ["Ge", "4b", 0.2577, 0.2107, 0.7315], ["O", "2a", 0.0711, 0, 0.8215], ["O", "2a", 0.4154, 0, 0.1631], ["O", "2a", 0.5756, 0, 0.8015], ["O", "2a", 0.9169, 0, 0.1559], ["O", "4b", 0.0846, 0.2412, 0.3626], ["O", "4b", 0.2345, 0.4061, 0.3938], ["O", "4b", 0.2442, 0.0925, 0.5645], ["O", "4b", 0.2484, 0.1694, 0.0526], ["O", "4b", 0.2549, 0.328, 0.8852], ["O", "4b", 0.4413, 0.2339, 0.7371]], "relaxed_in": "r²SCAN+U (U = 3 eV on Cu)", "starting_structure": "a guess, made by putting other elements into another crystal's structure, and relaxing or resizing it with learned potentials"}, "ground_state": {"method": "r²SCAN+U", "program": "dft", "energy_above_hull_meV_per_atom": 3}, "notes_on_the_results": {"notes": ["By their coarse meshes of k-points, the list's energies can be several meV off.", "Spins are opposed in all of the Cu–Cu pairs at 4.92 Å and in none at 4.97 Å.", "This is the lowest state found from 13 collinear starts. The list's distances and energies, per Cu, are from rougher runs with fewer k-points, on the structure relaxed from parallel spins. With the full k-points, and relaxed only where that promised a gain, this state lies 2.3 meV per Cu below parallel spins. Relaxing this order promised next to no gain, so its structure is the one to which the parallel start relaxed. The list leaves out further states, from −2.1 up.", "The electrons with a U may settle in several states, and this is the lowest that a search found in this cell."]}}